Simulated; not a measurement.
{"material": "I4₁md NbP(001) on P-6m2 NbN(10-10)", "family": "joints between two conductors", "design": {"substrate": "NbN P-6m2", "film": "NbP", "fit": 1}, "method": "One abrupt interface between two stoichiometric slabs in vacuum, at 0 K, with the film strained to the substrate. Indices are on the axes of each space group's standard setting. Each crystal was relaxed beforehand in r²SCAN+rVV10 in VASP. The learned potential PET-MAD ranked its faces and endings, and with D3 chose the arrangement, and but for magnetic metals and some other magnets set the film's thinning and inner displacements and each slab's far face, which DFT holds as they are. On earlier builds of our DFT code (PAW, 480 eV, dipole correction), r²SCAN+rVV10 first relaxed up to 6 Å on each side of the interface, and the same atoms of each slab alone, for up to three pairs of endings. The reported pair is the one that then had the highest work of separation less the cost of its two cuts, which is the potential's less what the bare slabs gain in DFT. The (001) of NbP is cut with its metal outermost. Wherever its bare slab's outer plane isn't yet wholly of P, the method starts that slab again with its outer bilayer slid and turned over, so that each Nb lies over an atom of P in the next bilayer, and each P over one of Nb. The film is then joined to the substrate again. PET-MAD, with D3, tries 48 placings of the two relaxed slabs as rigid bodies, and r²SCAN+rVV10 relaxes the best. That cell ends 1.91 J/m² above the first, so the first is reported. In the reported joined cell, NbP's outer plane is still wholly of Nb. The other bare slab is the search's own, and may not be its lowest.", "check_against_measurements": {"summary": "The works were compared with published values for 30 pairs. The 6 pairs of solid elements, whose values rest on estimated surface energies, were 0.27 J/m² off (root mean square), but the 24 of a metal on a carbide, nitride or boride, mostly measured as liquid drops and then raised by 28% (the median by which the solid metals' calculated surface energies exceed their liquids' measured surface tensions), were 1.3 J/m² too high on average, and their differences hardly beat predicting none (1.15 against 1.26 J/m²). The work functions of 41 faces, nearly all of elements, were 0.31 eV off, and 0.11 eV too low on average. Works between other compounds, and the distance, are unchecked. About a fifth of the library was added after this comparison: most of its magnets, ordered alloys and semimetals, every crystal of over 24 atoms, and those with Pr, Nd or a noble gas.", "properties": {"work of separation": {"bar": "missed, with an error in a change of 1.18 J/m², against a bar of 0.45 and 1.44 for predicting no change", "least_change_taken_as_resolved": "1.45 J/m²"}, "contact potential": {"bar": "missed, with an error in a change of 0.41 eV, against a bar of 0.30 and 0.82 for predicting no change", "least_change_taken_as_resolved": "0.45 eV"}}}, "warnings": ["Nothing tests how far the two crystals would react in time, or whether this interface could be grown. Other faces, endings or oxygen contents can give very different values."], "caution": "Some of these results are doubtful; see the notes after them.", "substrate": {"formula": "NbN", "space_group": "P-6m2", "lattice_lengths_A": [2.948, 2.948, 2.873], "face": "(10-10)", "cells_in_the_ending": 1, "outer_planes_before_relaxing": "N, Nb at 0.9 Å, N at 2.6 Å", "on_the_relaxed_bare_face": "each element's outermost atom lies at a depth of 0.0 Å for N and 0.6 Å for Nb", "bare_work_function_eV": 5.58}, "film": {"formula": "NbP", "space_group": "I4_1md", "lattice_lengths_A": [3.334, 3.334, 11.399], "face": "(001)", "cells_in_the_ending": 1, "outer_planes_before_relaxing": "Nb, P at 0.9 Å, Nb at 2.8 Å", "on_the_relaxed_bare_face": "each element's outermost atom lies at a depth of 0.0 Å for P and 0.9 Å for Nb", "note": "The lattice lengths are the unstrained crystal's, and the bare levels the strained film's.", "bare_work_function_eV": 4.62}, "fit": "4 cells of NbP(001) on 5 of NbN(10-10), with [100] along [1-21-6], in 42.3 Å² and 90 atoms; the film is strained by −1.1% and −3.7% in the plane and +2.3% along its normal", "values": {"work_of_separation_J_per_m2": 2.61, "shortest_distance_across_A": 2.02, "contact_potential_eV": -0.96}, "standard_errors": {}, "definitions": {"work_of_separation_J_per_m2": "The energy to part the interface into two relaxed slabs, with the film still strained.", "shortest_distance_across_A": "The shortest distance between an atom of the substrate and one of the film.", "contact_potential_eV": "The film's work function less the substrate's, on the bare faces that join."}, "search": ["the learned potential PET-MAD, with D3's dispersion, relaxed 32 placings, and has a work of separation of 4.18 J/m² for this one, against its own bare slabs", "NbN ends, before relaxing and in one cell of its face, in N, Nb at 0.9 Å, N at 2.6 Å", "NbP ends, before relaxing and in one cell of its face, in Nb, P at 0.9 Å, Nb at 2.8 Å"], "other_endings": [], "bonding": "shortest distance across 2.02 Å (Nb–N, the film's atom first); contacts within 1.17 times their covalent radii and 0.7 Å of both atoms' shortest: Nb–N 16.5 per nm² at 2.02–2.49 Å, Nb–Nb 4.7 per nm² at 2.74–2.92 Å", "structure": {"cell_A": [[-5.746, 2.948, 0.0], [-2.873, -5.896, 0.0], [0.0, 0.0, 40.32]], "symbols": "Nb N Nb N Nb N Nb N Nb N Nb N Nb N Nb N Nb N Nb N Nb N Nb N Nb N Nb N Nb N Nb N Nb N Nb N Nb N Nb N Nb N Nb N Nb N Nb N Nb N P Nb P Nb P Nb P Nb P Nb P Nb P Nb P Nb P Nb P Nb P Nb P Nb P Nb P Nb P Nb P Nb P Nb P Nb P Nb P Nb", "substrate_atoms": 50, "positions_from_the_learned_potential_A": [[-5.75, -0.0, 7.43], [-4.31, -1.48, 8.27], [-5.75, -1.48, 9.95], [-4.31, -2.95, 10.82], [-5.75, -0.0, 12.52], [-4.31, -1.47, 13.37], [-5.75, -1.47, 15.08], [-4.3, -2.94, 15.92], [-5.75, -2.97, 17.59], [-4.4, -1.42, 18.48], [-5.75, 2.95, 7.43], [-4.31, 1.47, 8.27], [-5.75, 1.47, 9.95], [-4.31, -0.0, 10.82], [-5.75, 2.95, 12.52], [-4.31, 1.47, 13.37], [-5.75, 1.47, 15.08], [-4.32, -0.0, 15.93], [-5.76, 0.01, 17.64], [-4.28, 1.41, 18.4], [-2.87, -0.0, 7.43], [-1.44, -1.48, 8.27], [-2.87, -1.48, 9.95], [-1.44, -2.95, 10.82], [-2.87, -0.0, 12.52], [-1.44, -1.47, 13.37], [-2.87, -1.47, 15.08], [-1.45, -2.95, 15.93], [-2.87, -2.92, 17.65], [-1.44, -1.46, 18.33], [-5.75, -2.95, 7.43], [-4.31, -4.43, 8.27], [-2.87, 1.47, 9.95], [-1.44, -0.0, 10.82], [-5.75, -2.95, 12.52], [-4.31, -4.42, 13.37], [-2.87, 1.47, 15.07], [-1.43, 0.01, 15.92], [-2.87, 0.01, 17.65], [-4.24, -4.36, 18.38], [-2.87, -2.95, 7.43], [-7.18, -1.48, 8.27], [-2.87, -4.42, 9.95], [-7.18, -2.95, 10.82], [-2.87, -2.95, 12.52], [-7.18, -1.47, 13.37], [-2.87, -4.42, 15.08], [-7.19, -2.95, 15.92], [-2.87, -5.89, 17.67], [-7.2, -1.53, 18.5], [-5.0, 2.53, 32.89], [-2.85, -4.11, 31.94], [-5.72, 1.06, 29.99], [-0.69, 0.32, 28.98], [-4.29, 0.32, 27.08], [-5.01, 2.53, 26.09], [-3.57, 1.8, 24.18], [-7.16, -1.89, 23.18], [-4.96, 2.5, 21.27], [-2.9, -4.2, 20.24], [-2.13, 1.05, 32.89], [-5.72, -2.63, 31.94], [-2.85, -0.42, 29.99], [-3.57, 1.79, 28.98], [-1.41, -1.15, 27.08], [-2.13, 1.06, 26.09], [-0.7, 0.32, 24.16], [-4.29, -3.37, 23.19], [-2.2, 1.1, 21.26], [-5.67, -2.45, 20.29], [-6.44, -0.42, 32.89], [-1.41, -1.16, 31.94], [-7.16, -1.89, 29.99], [-2.13, -2.63, 28.98], [-5.72, -2.63, 27.08], [-6.44, -0.42, 26.09], [-5.01, -1.16, 24.17], [-5.71, 1.06, 23.19], [-6.5, -0.36, 21.3], [-1.4, -1.13, 20.34], [-3.57, -1.89, 32.89], [-4.28, 0.32, 31.94], [-4.29, -3.37, 29.99], [-5.0, -1.15, 28.98], [-2.85, -4.1, 27.08], [-3.57, -1.89, 26.09], [-2.13, -2.63, 24.17], [-2.85, -0.41, 23.19], [-3.51, -1.95, 21.3], [-4.3, 0.25, 20.27]], "relaxed_positions_A": [[-5.75, -0.0, 7.43], [-4.31, -1.48, 8.27], [-5.75, -1.48, 9.95], [-4.31, -2.95, 10.82], [-5.75, 0.0, 12.52], [-4.31, -1.47, 13.37], [-5.75, -1.47, 15.08], [-4.3, -2.94, 15.92], [-5.75, -2.99, 17.59], [-4.42, -1.41, 18.49], [-5.75, 2.95, 7.43], [-4.31, 1.47, 8.27], [-5.75, 1.47, 9.95], [-4.31, -0.0, 10.82], [-5.75, 2.95, 12.52], [-4.31, 1.47, 13.37], [-5.75, 1.47, 15.08], [-4.32, -0.01, 15.92], [-5.76, 0.0, 17.64], [-4.28, 1.39, 18.37], [-2.87, -0.0, 7.43], [-1.44, -1.48, 8.27], [-2.87, -1.48, 9.95], [-1.44, -2.95, 10.82], [-2.87, 0.0, 12.52], [-1.44, -1.47, 13.37], [-2.87, -1.47, 15.08], [-1.44, -2.96, 15.94], [-2.87, -2.92, 17.65], [-1.43, -1.46, 18.33], [-5.75, -2.95, 7.43], [-4.31, -4.43, 8.27], [-2.87, 1.47, 9.95], [-1.44, -0.0, 10.82], [-5.75, -2.95, 12.52], [-4.31, -4.42, 13.37], [-2.87, 1.47, 15.07], [-1.43, 0.01, 15.93], [-2.87, -0.0, 17.64], [-4.23, -4.36, 18.36], [-2.87, -2.95, 7.43], [-7.18, -1.48, 8.27], [-2.87, -4.42, 9.95], [-7.18, -2.95, 10.82], [-2.87, -2.95, 12.52], [-7.18, -1.47, 13.37], [-2.87, -4.42, 15.08], [-7.19, -2.95, 15.93], [-2.88, -5.89, 17.66], [-7.21, -1.54, 18.52], [-5.0, 2.53, 32.97], [-2.84, -4.11, 32.01], [-5.72, 1.06, 30.07], [-0.69, 0.32, 29.06], [-4.28, 0.32, 27.15], [-5.0, 2.53, 26.17], [-3.56, 1.8, 24.24], [-7.16, -1.89, 23.23], [-4.97, 2.49, 21.29], [-2.85, -4.21, 20.27], [-2.12, 1.05, 32.97], [-5.71, -2.63, 32.01], [-2.84, -0.42, 30.07], [-3.56, 1.79, 29.06], [-1.41, -1.15, 27.15], [-2.13, 1.06, 26.17], [-0.69, 0.32, 24.23], [-4.28, -3.37, 23.23], [-2.2, 1.13, 21.29], [-5.7, -2.44, 20.28], [-6.43, -0.42, 32.97], [-1.4, -1.16, 32.01], [-7.15, -1.89, 30.07], [-2.12, -2.63, 29.06], [-5.72, -2.63, 27.15], [-6.44, -0.42, 26.17], [-5.0, -1.16, 24.23], [-5.71, 1.06, 23.23], [-6.46, -0.34, 21.31], [-1.41, -1.1, 20.32], [-3.56, -1.89, 32.97], [-4.28, 0.32, 32.01], [-4.28, -3.36, 30.07], [-5.0, -1.15, 29.06], [-2.84, -4.1, 27.15], [-3.56, -1.89, 26.17], [-2.12, -2.63, 24.24], [-2.85, -0.42, 23.23], [-3.5, -1.96, 21.31], [-4.27, 0.26, 20.28]], "largest_force_eV_per_A": 0.063}, "notes_on_the_results": {"warnings": ["Alone, the slab of NbP has rearranged, moving an atom of Nb by 2.0 Å. Its bare levels are that slab's, and the work is measured against it.", "The new slab is one more start, and not a search of the face's reconstructions, and the second joined cell is one more placing. A lower joined cell would have a higher work, and could have another line-up and dipole. The comparison with measurements had each search's own bare slabs and joined cell, so it doesn't test a work that is found this way."]}, "run_times": ["structure search with the learned potential PET-MAD and D3 (90 atoms): 96 s on 16 vCPUs (Intel Xeon).", "r²SCAN+rVV10 relaxation of a slab in our DFT code, 3 runs (40 to 90 atoms): 79 to 339 s each on 16 vCPUs (AMD EPYC, Intel Xeon).", "r²SCAN+rVV10 single point of a slab in our DFT code, 3 runs (40 to 90 atoms): 23 to 275 s each on 16 vCPUs (AMD EPYC, Intel Xeon).", "r²SCAN+rVV10 single point of a slab in our DFT code, 2 runs (90 atoms): 163 to 196 s each on 16 vCPUs (AMD EPYC).", "r²SCAN+rVV10 single point of a slab in our DFT code, 3 runs (40 to 50 atoms): 28 to 83 s each on 8 vCPUs (AMD EPYC).", "r²SCAN+rVV10 relaxation of a slab in our DFT code (40 atoms): 98 s on 8 vCPUs (AMD EPYC).", "search of a film's placings with the learned potential PET-MAD and D3 (90 atoms): 54 s on 16 vCPUs (AMD EPYC).", "r²SCAN+rVV10 relaxation of a slab in our DFT code (90 atoms): 150 s on 16 vCPUs (AMD EPYC)."]}